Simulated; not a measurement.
{"formula": "Li2ZrF6", "space_group": "C2/c", "property": "effective masses", "method": {"name": "r²SCAN without spin–orbit coupling or phonons, as the bare bands' conductivity masses, averaged over each edge's carriers at 300 K", "program": "The DFT code and BoltzTraP2 26.3.1"}, "notes": ["A carrier's mass is the harmonic mean over directions.", "The distance to the next band is the least at one k-point, among the states within 0.1 eV of the edge.", "The remaining notes are on the crystal's structure and ground state.", "The gap of a halide in r²SCAN is typically 25 to 35% too narrow, by our tests."], "caution": "Some of these results are doubtful; see the notes after them.", "structure": {"cell": {"a": 10.033, "b": 7.813, "c": 5.101, "beta": 113.93}, "sites": [["Li", "8f", 0.2145, 0.0815, 0.4064], ["Zr", "4e", 0, 0.6823, 0.25], ["F", "8f", 0.1222, 0.4507, 0.1482], ["F", "8f", 0.1276, 0.124, 0.0024], ["F", "8f", 0.1267, 0.2413, 0.5503]], "relaxed_in": "r²SCAN", "starting_structure": "a calculated one from the Materials Project"}, "values": {"electron_mass_mₑ": 11, "electron_masses_by_direction_mₑ": {"at 13° from the normal to the bc plane": 7.6, "along b": 15, "at 13° from c": 16}, "electron_density_of_states_mass_mₑ": 14, "effective_density_of_conduction_states_at_300_K_per_cm3": 1.3e+21, "conduction_bottom_at": "Γ", "distance_to_the_next_conduction_band_eV": 0.1, "hole_mass_mₑ": 7.0, "hole_masses_by_direction_mₑ": {"along b": 3.6, "along c": 9.2, "normal to the bc plane": 22}, "hole_density_of_states_mass_mₑ": 9.0, "effective_density_of_valence_states_at_300_K_per_cm3": 6.8e+20, "valence_top_at": "Γ", "distance_to_the_next_valence_band_eV": 0.05}, "ground_state": {"method": "r²SCAN", "program": "dft", "energy_above_hull_meV_per_atom": 37, "magnetic_order": "none"}, "notes_on_the_results": {"notes": ["The remaining notes are on the crystal's structure and ground state.", "The crystal lies 37 meV per atom above another structure of this formula, a measured one (COD 8100295) in space group P2_1/c."], "on_the_method": {"known_error": "We have no test on bands as narrow as its electrons' and holes', whose masses depend strongly on the functional, and whose real carriers often hop as small polarons."}}, "run_times": {"this_property": ["r²SCAN single point with band energies, 4 runs (18 atoms, 60 k-points): from 9 s (bands at 89 k-points) to 16 s (bands at 320 k-points) on 16 vCPUs (AMD EPYC), summing to 52 s.", "r²SCAN single point with band energies, 2 runs (18 atoms, 60 k-points): 7 s (bands at 1 k-point) and 8 s (bands at 10 k-points) on 4 vCPUs (AMD EPYC).", "BoltzTraP2, band interpolation and Boltzmann transport (18 atoms, 9 bands, 362 irreducible k-points): 9 s on 4 vCPUs (Intel Xeon).", "Together these used 15 vCPU-minutes."]}}